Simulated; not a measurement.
{"formula": "Hf3Mo", "space_group": "Immm", "property": "relaxed structure and formation energy", "method": {"name": "r²SCAN", "program": "dft", "known_error": "On alloys and other crystals with few anions or none in our tests, it missed measured formation enthalpies by 0.05 eV per atom and volumes by 1.5% on average. Its competing phases and elements may have used any of our builds. Put on one zero, their energies agreed within 0.13 meV per atom in nine of ten, but about one magnetic run in fifty ended in another state."}, "notes": ["A learned potential took the relaxation's first steps, and DFT finished it. No distortion of lower symmetry was looked for, except any that an order of spins or orbitals brings, so the crystal may be unstable against one.", "The values with spin–orbit coupling rest on a further run, with no atom moved. All the others leave it out.", "The hull is built from a list of measured and predicted phases of these elements, in the same method. Most of those were relaxed by a learned potential and then loosely by DFT, which in a few left the potential's cell as it was.", "In our tests the cohesive energies of 22 transition metals missed by 0.4 eV per atom on average, and a compound carries its elements' errors in proportion.", "The states at the Fermi level are averaged over about 0.1 eV.", "A label such as Hf1 counts that element's sites, in the structure's order.", "The formation energy is relative to hcp Hf and bcc Mo.", "Our list of phases has no other structure of this formula, so none was compared."], "values": {"formation_energy_eV_per_atom": -0.015, "energy_above_hull_meV_per_atom": 47, "cohesive_energy_eV_per_atom": 6.19, "band_gap_eV": 0.0, "states_at_fermi_level_per_eV_per_atom": 0.83, "unenhanced_sommerfeld_coefficient_mJ_per_K2_per_mol_of_atoms": 1.96, "density_g_per_cm3": 12.86, "volume_Å3_per_atom": 20.38, "magnetic_order": "none", "formation_energy_with_spin_orbit_eV_per_atom": -0.017, "band_gap_with_spin_orbit_eV": 0.0, "states_at_fermi_level_with_spin_orbit_per_eV_per_atom": 0.86, "dimensions_of_bonding": 3, "is_polar": false, "nearest_neighbours_Å": {"Hf–Mo": 2.74}, "neighbours": {"Hf1": "4 Mo at 2.97 Å and 10 Hf (4 at 3.24, 4 at 3.27 and 2 at 3.39 Å)", "Hf2": "2 Mo at 2.74 Å (77° apart) and 10 Hf at 3.04 to 3.39 Å", "Mo": "8 Hf (4 at 2.74 and 4 at 2.97 Å)"}, "shortest_distances_of_other_pairs_Å": {"Mo–Mo": 3.39}, "lowest_mixture_of_other_formulas": [{"formula": "Hf", "share_of_atoms": 0.625}, {"formula": "HfMo2", "space_group": "Fd-3m", "share_of_atoms": 0.375, "formation_energy_eV_per_atom": -0.166, "structure_is_from": "the Materials Project"}], "energy_above_that_mixture_meV_per_atom": 47}, "structure": {"cell": {"a": 3.395, "b": 4.863, "c": 9.879}, "sites": [["Hf", "2a", 0, 0, 0], ["Hf", "4j", 0.5, 0, 0.2828], ["Mo", "2c", 0.5, 0.5, 0]], "relaxed_in": "r²SCAN", "before_relaxation": {"source": "a calculated one from the Alexandria database", "space_group": "Imm2", "cell": {"a": 3.399, "b": 9.871, "c": 4.878}, "sites": [["Hf", "2a", 0, 0, 0], ["Hf", "4d", 0, 0.2182, 0.4971], ["Mo", "2b", 0, 0.5, 0.0081]]}}, "notes_on_the_results": {"notes": ["The crystal's relaxation began in space group Imm2 with 4 atoms in the primitive cell, and ended within 0.03 Å of the higher symmetry of space group Immm.", "No lower state came from starting with parallel spins."]}, "run_times": {"relaxation_and_ground_state": ["The learned potential PET-MAD, first guess at the structure, which DFT may not use (4 atoms): 12 s on 4 vCPUs (AMD EPYC).", "r²SCAN single point, 4 runs (4 atoms): from 9 s (432 k-points, light settings) to 17 s (432 k-points, spin-polarised, light settings) on 4 vCPUs (AMD EPYC), summing to 47 s.", "r²SCAN relaxation (4 atoms, 480 k-points, 7 steps): 25 s on 4 vCPUs (AMD EPYC).", "r²SCAN relaxation (4 atoms, 2,560 k-points, 7 steps): 27 s on 16 vCPUs (AMD EPYC).", "r²SCAN single point with band energies (4 atoms, 540 k-points, bands at 408 k-points): 16 s on 4 vCPUs (AMD EPYC).", "r²SCAN single point with density of states (4 atoms, 2,000 k-points): 24 s on 4 vCPUs (AMD EPYC).", "r²SCAN+SOC single point with density of states (4 atoms, 2,000 k-points): 34 s on 16 vCPUs (AMD EPYC).", "Together these used 25 vCPU-minutes."]}}